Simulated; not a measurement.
{"formula": "Cs3CaHg2Cl9", "space_group": "P-3m1", "property": "band gap", "method": {"name": "HSE06, without phonons or spin–orbit coupling, but for the values that name the coupling", "program": "dft", "known_error": "In our tests on 150 semiconductors to which it gave 1 to 4 eV, HSE06 missed the measured gap by 0.3 eV on average, and was up to about 1 eV too narrow in ionic ones."}, "notes": ["The change that spin–orbit coupling makes to the gap is from HSE06 made self-consistent with it."], "structure": {"cell": {"a": 7.51, "c": 9.2}, "sites": [["Cs", "1a", 0, 0, 0], ["Cs", "2d", "1/3", "2/3", 0.33], ["Ca", "1b", 0, 0, 0.5], ["Hg", "2d", "1/3", "2/3", 0.8353], ["Cl", "3e", 0.5, 0, 0], ["Cl", "6i", 0.168, 0.832, 0.6683]], "relaxed_in": "r²SCAN+rVV10", "starting_structure": "a calculated one from the Alexandria database"}, "values": {"band_gap_eV": 2.46, "gap_type": "indirect", "valence_top_at": "K", "conduction_bottom_at": "Γ", "least_direct_gap_eV": 2.5, "least_direct_gap_at": "Γ", "band_gap_with_spin_orbit_eV": 2.41, "gap_type_with_spin_orbit": "indirect, but nearly direct", "least_direct_gap_with_spin_orbit_eV": 2.44}, "ground_state": {"method": "r²SCAN+rVV10", "program": "dft", "energy_above_hull_meV_per_atom": 11, "band_gap_eV": 1.73, "band_gap_with_spin_orbit_eV": 1.68, "magnetic_order": "none"}, "run_times": {"this_property": ["HSE06 single point with band energies (15 atoms, 18 k-points, bands at 2 k-points): 28 s on 16 vCPUs (Intel Xeon).", "HSE06 single point (15 atoms, 18 k-points): 16 s on 16 vCPUs (Intel Xeon).", "HSE06+SOC single point (15 atoms, 18 k-points): 77 s on 16 vCPUs (Intel Xeon).", "Together these used 32 vCPU-minutes."]}}